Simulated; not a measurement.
{"formula": "BaMg2Ga3", "space_group": "Cmcm", "property": "relaxed structure and formation energy", "method": {"name": "r²SCAN", "program": "dft", "known_error": "On alloys and other crystals with few anions or none in our tests, it missed measured formation enthalpies by 0.05 eV per atom and volumes by 1.5% on average. Its competing phases and elements may have used any of our builds. Put on one zero, their energies agreed within 0.13 meV per atom in nine of ten, but about one magnetic run in fifty ended in another state."}, "notes": ["A learned potential took the relaxation's first steps, and DFT finished it. No distortion of lower symmetry was looked for, except any that an order of spins or orbitals brings, so the crystal may be unstable against one.", "The hull is built from a list of measured and predicted phases of these elements, in the same method. Most of those were relaxed by a learned potential and then loosely by DFT, which in a few left the potential's cell as it was.", "The states at the Fermi level are averaged over about 0.1 eV.", "A label such as Ga1 counts that element's sites, in the structure's order.", "The formation energy is relative to bcc Ba, hcp Mg and α-Ga.", "Our list of phases has no other structure of this formula, so none was compared."], "values": {"formation_energy_eV_per_atom": -0.323, "energy_above_hull_meV_per_atom": 65, "cohesive_energy_eV_per_atom": 2.65, "band_gap_eV": 0.0, "states_at_fermi_level_per_eV_per_atom": 0.38, "unenhanced_sommerfeld_coefficient_mJ_per_K2_per_mol_of_atoms": 0.9, "density_g_per_cm3": 4.48, "volume_Å3_per_atom": 24.42, "magnetic_order": "none", "dimensions_of_bonding": 3, "is_polar": false, "nearest_neighbours_Å": {"Ga–Ga": 2.53, "Mg–Ga": 2.77, "Ba–Ga": 3.33}, "neighbours": {"Ba": "11 Ga at 3.33 to 3.96 Å and 8 Mg (4 at 3.73 and 4 at 3.85 Å)", "Mg": "6 Ga (2 at 2.77, 2 at 2.81 and 2 at 3.30 Å), 2 Mg at 3.32 Å and 4 Ba (2 at 3.73 and 2 at 3.85 Å)", "Ga1": "2 Ga at 2.53 Å, 4 Mg at 2.77 Å and 1 Ba at 3.33 Å", "Ga2": "2 Ga at 2.53 and 2.69 Å, 4 Mg (2 at 2.81 and 2 at 3.30 Å) and 4 Ba (1 at 3.52, 2 at 3.59 and 1 at 3.86 Å)"}, "lowest_mixture_of_other_formulas": [{"formula": "BaMgGa3", "space_group": "I-4m2", "share_of_atoms": 0.556, "formation_energy_eV_per_atom": -0.453, "structure_is_by_analogy": true}, {"formula": "BaMg6Ga4", "space_group": "P-6m2", "share_of_atoms": 0.306, "formation_energy_eV_per_atom": -0.27, "structure_is_from": "OQMD"}, {"formula": "BaMg2Ga2", "space_group": "I4/mmm", "share_of_atoms": 0.139, "formation_energy_eV_per_atom": -0.389, "structure_is_from": "OQMD"}], "energy_above_that_mixture_meV_per_atom": 65}, "structure": {"cell": {"a": 10.095, "b": 8.73, "c": 6.649}, "sites": [["Ba", "4c", 0, 0.1862, 0.25], ["Mg", "8e", 0.2885, 0, 0], ["Ga", "4c", 0, 0.568, 0.25], ["Ga", "8g", 0.1333, 0.8132, 0.25]], "relaxed_in": "r²SCAN", "before_relaxation": {"source": "a calculated one from the Alexandria database", "space_group": "Cmcm", "cell": {"a": 10.357, "b": 8.726, "c": 6.609}, "sites": [["Ba", "4c", 0, 0.1806, 0.25], ["Mg", "8e", 0.2864, 0, 0], ["Ga", "4c", 0, 0.5598, 0.25], ["Ga", "8g", 0.1372, 0.806, 0.25]]}}, "notes_on_the_results": {"notes": ["No moments survive from a start with parallel spins."]}, "run_times": {"relaxation_and_ground_state": ["The learned potential PET-MAD, first guess at the structure, which DFT may not use (12 atoms): 9 s on 4 vCPUs (Intel Xeon).", "r²SCAN single point, 4 runs (12 atoms): from 11 s (120 k-points, light settings) to 30 s (288 k-points) on 4 vCPUs (AMD EPYC), summing to 78 s.", "r²SCAN relaxation, 2 runs (12 atoms): 12 s (144 k-points, 5 steps) and 15 s (288 k-points, 3 steps) on 16 vCPUs (AMD EPYC).", "r²SCAN single point with band energies (12 atoms, 150 k-points, bands at 154 k-points): 17 s on 16 vCPUs (AMD EPYC).", "Together these used 18 vCPU-minutes."]}}